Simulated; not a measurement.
{"formula": "C12H24N2O2", "space_group": "P2_1/c", "property": "relaxed structure and formation energy", "method": {"name": "r²SCAN+rVV10", "program": "dft", "known_error": "On molecular and organic crystals with hydrogen in our tests, none with a Hubbard U, it put 14 formation energies 0.1 eV per atom below their measured enthalpies, and made volumes 5% too small, on average. Its competing phases and elements may have used any of our builds. Put on one zero, their energies agreed within 0.13 meV per atom in nine of ten, but about one magnetic run in fifty ended in another state."}, "notes": ["The hull is built from a list of measured and predicted phases of these elements, in the same method. Most of those were relaxed by a learned potential and then loosely by DFT, which in a few left the potential's cell as it was.", "The formation energy leaves out zero-point energy, which matters with so much hydrogen, and in our tests those of compounds rich in N–H bonds lay 0.06 to 0.19 eV per atom below their measured enthalpies.", "The cohesive energy is relative to free atoms, and not to free molecules.", "An organic compound can lie far above the hull and still keep, since its bonds change only over high barriers.", "The groups are judged by their atoms' distances, and leave out bonds to metals.", "A label such as C1 counts that element's sites, in the structure's order.", "The formation energy is relative to graphite, H₂ molecules, O₂ molecules and N₂ molecules.", "Our list of phases has no other structure of this formula, so none was compared.", "In a crystal of molecules, the gap in r²SCAN+rVV10 was typically 35 to 45% narrower than by G₀W₀ in our tests."], "structure": {"cell": {"a": 10.945, "b": 7.54, "c": 7.219, "beta": 100.16}, "sites": [["C", "4e", 0.0568, 0.0404, 0.4697], ["C", "4e", 0.1932, 0.0171, 0.2373], ["C", "4e", 0.2277, 0.597, 0.5798], ["C", "4e", 0.3157, 0.029, 0.374], ["C", "4e", 0.3538, 0.5227, 0.5523], ["C", "4e", 0.4119, 0.0591, 0.2444], ["H", "4e", 0.0151, 0.5565, 0.7068], ["H", "4e", 0.0381, 0.1803, 0.4313], ["H", "4e", 0.1179, 0.7214, 0.3745], ["H", "4e", 0.1342, 0.0369, 0.5885], ["H", "4e", 0.1678, 0.1505, 0.1794], ["H", "4e", 0.2392, 0.7334, 0.6349], ["H", "4e", 0.3175, 0.1328, 0.4798], ["H", "4e", 0.3327, 0.5975, 0.9485], ["H", "4e", 0.3372, 0.0773, 0.9409], ["H", "4e", 0.4123, 0.6248, 0.5056], ["H", "4e", 0.4286, 0.2011, 0.2298], ["H", "4e", 0.5014, 0.4998, 0.8028], ["O", "4e", 0.1361, 0.595, 0.416], ["N", "4e", 0.0904, 0.561, 0.8132]], "relaxed_in": "r²SCAN+rVV10", "before_relaxation": {"source": "a measured one from the Crystallography Open Database", "space_group": "P2_1/c", "cell": {"a": 11.135, "b": 7.796, "c": 7.276, "beta": 99.99}, "sites": [["C", "4e", 0.0558, 0.0388, 0.4695], ["C", "4e", 0.1908, 0.0138, 0.2386], ["C", "4e", 0.2257, 0.5977, 0.5842], ["C", "4e", 0.311, 0.0277, 0.3746], ["C", "4e", 0.3488, 0.5244, 0.5558], ["C", "4e", 0.4067, 0.0492, 0.2463], ["H", "4e", 0.0257, 0.5619, 0.7261], ["H", "4e", 0.0382, 0.1584, 0.4276], ["H", "4e", 0.1205, 0.703, 0.386], ["H", "4e", 0.1244, 0.0407, 0.5762], ["H", "4e", 0.166, 0.13, 0.1875], ["H", "4e", 0.2378, 0.7183, 0.6304], ["H", "4e", 0.3109, 0.1282, 0.4578], ["H", "4e", 0.3268, 0.5771, 0.9517], ["H", "4e", 0.3372, 0.0667, 0.9596], ["H", "4e", 0.4008, 0.6156, 0.5166], ["H", "4e", 0.4272, 0.1718, 0.2346], ["H", "4e", 0.4823, 0.514, 0.7974], ["O", "4e", 0.1357, 0.5963, 0.4206], ["N", "4e", 0.0901, 0.5627, 0.8162]]}}, "values": {"formation_energy_eV_per_atom": -0.236, "energy_above_hull_meV_per_atom": 113, "cohesive_energy_eV_per_atom": 4.33, "band_gap_eV": 5.16, "gap_is_direct": false, "least_direct_gap_eV": 5.26, "density_g_per_cm3": 1.29, "volume_Å3_per_atom": 7.33, "magnetic_order": "none", "covalent_groups_of_non_metals_per_formula_unit": {"C12H24N2O2": 1}, "dimensions_of_bonding": 0, "is_polar": false, "nearest_neighbours_Å": {"H–O": 1.01, "H–N": 1.02, "C–H": 1.09}, "neighbours": {"C1": "2 H at 1.09 and 1.10 Å (108° apart), 1 N at 1.46 Å and 1 C at 1.52 Å (N–C–C 110°)", "C2": "1 H at 1.11 Å, 1 N at 1.46 Å and 2 C at 1.52 and 1.53 Å", "C3": "1 H at 1.10 Å, 1 O at 1.41 Å and 2 C at 1.53 Å", "C4, C5 and C6": "2 H at 1.09 Å (106 to 107° apart) and 2 C at 1.52 to 1.55 Å (C–C–C 104 to 106°)", "H1": "1 N at 1.02 Å, facing 1 O at 2.08 Å (N–H···O 145°)", "H2, H4, H5, H6, H7, H8, H9, H10, H11 and H12": "1 C at 1.09 to 1.11 Å", "H3": "1 O at 1.01 Å, facing 1 N at 1.71 Å (O–H···N 178°)", "O": "1 H at 1.01 Å and 1 C at 1.41 Å", "N": "1 H at 1.02 Å and 2 C at 1.46 Å (C–N–C 113°)"}, "lowest_mixture_of_other_formulas": [{"formula": "CH4", "space_group": "I-43m", "share_of_atoms": 0.438, "formation_energy_eV_per_atom": -0.258, "structure_is_from": "the Materials Project"}, {"formula": "NH3·H2O", "space_group": "Pbca", "share_of_atoms": 0.35, "formation_energy_eV_per_atom": -0.675}, {"formula": "C", "share_of_atoms": 0.212}], "energy_above_that_mixture_meV_per_atom": 113}, "measured": ["Measured at 173 K: a = 11.135 Å, b = 7.796 Å, c = 7.276 Å and β = 99.99° (Inorganic Chemistry, 2010; COD 4316411). The relaxed volume is 5.7% smaller. In the measured cell, the relaxed fractional coordinates put every atom but H within 0.10 Å of its measured place, and every H within 0.24 Å. A measured place of H is often rough, above all where it was found with X-rays, which hardly see H and put it too near the atom that it is bonded to."], "notes_on_the_results": {"notes": ["DFT reaches this structure both by itself and after a learned potential has taken the relaxation's first steps. No distortion of lower symmetry was looked for, except any that an order of spins or orbitals brings, so the crystal may be unstable against one.", "Its volume ends 6% smaller than in the measured structure from which it began. The calculation leaves out thermal and zero-point expansion.", "The strongest bonds, judged by their lengths, form separate C₁₂H₂₄O₂N₂ groups, and the shortest contact between those is H–N at 1.71 Å. Between atoms other than H it is O–N at 2.72 Å.", "No moments survive from a start with parallel spins.", "The band gap is indirect, from a point near k = (0.33, 0, −0.44) to the zone-boundary point k = (0.5, 0, 0). The least direct gap lies at a point near k = (0.5, 0.09, 0). Here k is in the reciprocal axes of the conventional cell."]}, "run_times": {"relaxation_and_ground_state": ["The learned potential PET-MAD, first guess at the structure, which DFT may not use (80 atoms): 55 s on 4 vCPUs (AMD EPYC).", "r²SCAN+rVV10 single point, 2 runs (80 atoms, 18 k-points, spin-polarised): 11 to 12 s each on 16 vCPUs (AMD EPYC).", "r²SCAN+rVV10 relaxation, 4 runs (80 atoms): from 14 s (12 k-points, 5 steps) to 26 s (18 k-points, 12 steps) on 16 vCPUs (AMD EPYC), summing to 86 s.", "r²SCAN+rVV10 single point with band energies, 3 runs (80 atoms, 24 k-points): from 9 s (bands at 8 k-points) to 30 s (bands at 70 k-points) on 16 vCPUs (AMD EPYC), summing to 52 s.", "Together these used 47 vCPU-minutes."]}}